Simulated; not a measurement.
{"formula": "Rb4Y3PaS8", "space_group": "R-3m", "property": "band gap", "method": {"name": "HSE06, without phonons or spin–orbit coupling", "program": "dft", "known_error": "In our tests HSE06 left no gap in two magnets that are measured to have one of about 1 eV or more."}, "notes": ["The calculation keeps the crystal's symmetry, so it could miss a gap that needs orbitals or charges to order, or atoms to pair.", "The remaining notes are on the crystal's structure and ground state.", "Few compounds of Pa have been made, so a missing competing phase is likelier than usual.", "A partly filled 5f shell has several states in r²SCAN, and a calculation can end in one that is up to 0.1 eV per atom above the lowest, with another gap and another ranking of the magnetic orders.", "r²SCAN+rVV10 can give a metal moments that are too large, or that the real one lacks, and can choose the wrong order."], "caution": "The crystal's structure or ground state is in some doubt; see the notes after the results.", "values": {"band_gap_eV": 0.0}, "structure": {"cell": {"a": 8.106, "c": 22.868}, "sites": [["Rb", "3a", 0, 0, 0], ["Rb", "9e", 0.5, 0, 0], ["Y", "9d", 0.5, 0, 0.5], ["Pa", "3b", 0, 0, 0.5], ["S", "6c", 0, 0, 0.2315], ["S", "18h", 0.1669, 0.8331, 0.5654]], "relaxed_in": "r²SCAN+rVV10", "starting_structure": "a calculated one from the Alexandria database"}, "ground_state": {"method": "r²SCAN+rVV10", "program": "dft", "energy_above_hull_meV_per_atom": 28, "band_gap_eV": 0.0, "band_gap_with_spin_orbit_eV": 0.0, "magnetic_order": "ferromagnetic", "kind_of_order_is_decided_in_this_method": false}, "notes_on_the_results": {"notes": ["It isn't counted as a half-metal in HSE06: the minority spin has a gap of 3.41 eV, but the Fermi level lies at or beyond its upper edge.", "The remaining notes are on the crystal's structure and ground state.", "The ground state's moments on protactinium are the spins alone, without the orbital moments that spin–orbit coupling brings. The real moments on protactinium, and their order, may be quite different, or they may vanish.", "The magnetic order is undecided, since the lowest states are too close to rank with confidence.", "The ground state's Fermi level lies about 0.7 eV above a gap of about 2.3 eV, with 2 electrons between them for every 16 atoms. r²SCAN puts the filled 5f levels of protactinium too high and the empty ones too low, which can close a gap, and then makes its magnetic order unreliable."]}, "run_times": {"this_property": ["HSE06 single point with band energies (16 atoms, 50 k-points, bands at 4 k-points, spin-polarised): 6.4 min on 16 vCPUs (Intel Xeon).", "HSE06 single point with band energies (16 atoms, 50 k-points, bands at 4 k-points, spin-polarised): 2.0 min on 32 vCPUs (AMD EPYC).", "PBEsol+U single point, 3 runs (16 atoms, 9 k-points, spin-polarised): 7 to 11 s each on 4 vCPUs (Intel Xeon), summing to 28 s.", "PBEsol+U search for the lowest filling of the orbitals (16 atoms, 9 k-points, spin-polarised, light settings): 17 s on 4 vCPUs (Intel Xeon).", "Together these used 2.8 vCPU-hours."]}}